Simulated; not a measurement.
{"formula": "ScHfTaO6", "space_group": "P4_2nm", "property": "Raman spectrum", "method": {"name": "harmonic modes at Γ, from force constants, Born charges and Raman tensors by perturbation theory in r²SCAN, with Placzek's formula for a powder's areas at 532 nm and 300 K, off resonance", "program": "The DFT code, with our own scripts for the modes, their symmetries and their areas", "known_error": "In our tests on 40 insulators, half of 110 measured Raman lines were met within 1.4%, and nine in ten within 7%; the line of largest area was the one that is measured strongest in 8 of 10 crystals (whose spectra we took from memory), and no efficiency was set against a measured one."}, "notes": ["Strongest means of largest area. Widths aren't calculated, and a narrow line may stand taller.", "Only a few kinds of bond are examined in naming a mode's motion, so it may also stretch others.", "Polar modes are given at their transverse frequencies, with only the Raman area that is scattered within about 15 cm⁻¹ of those. Their longitudinal and oblique waves scatter at other frequencies, and are left out of the lines, the total and the shares.", "Stability away from Γ wasn't calculated.", "The values leave out spin–orbit coupling.", "The remaining notes are on the crystal's structure and ground state.", "In a wide-gap oxide of Ti, V, Nb, Ta, Mo or W, the gap in r²SCAN is typically 0 to 15% below the measured edge of absorption, by our tests."], "caution": "Some of these results are doubtful; see the notes after them.", "structure": {"cell": {"a": 4.789, "c": 9.481}, "sites": [["Sc", "2a", 0, 0, 0], ["Hf", "2a", 0, 0, 0.3329], ["Ta", "2a", 0, 0, 0.6671], ["O", "4c", 0.1904, 0.1904, 0.5073], ["O", "4c", 0.1931, 0.1931, 0.8248], ["O", "4c", 0.2046, 0.2046, 0.1698]], "relaxed_in": "r²SCAN", "starting_structure": "a calculated one from the Alexandria database"}, "values": {"lines_allowed_by_symmetry": 34, "strongest_line_cm-1": 628, "strongest_line_percent_of_area": 32, "strongest_line_efficiency_1e-9_per_cm_per_sr": 170, "total_efficiency_1e-9_per_cm_per_sr": 530, "lines": [{"frequency_cm-1": 64, "symmetry": "E", "area_percent_of_strongest": "<1", "kinetic_energy_and_motion": "Hf 52%, Ta 46%"}, {"frequency_cm-1": 111, "symmetry": "B2", "area_percent_of_strongest": "<1", "kinetic_energy_and_motion": "Hf 49%, Ta 37%"}, {"frequency_cm-1": 112, "symmetry": "E", "area_percent_of_strongest": "<1", "kinetic_energy_and_motion": "Sc 36%, Hf 30%, Ta 29%"}, {"frequency_cm-1": 130, "symmetry": "B1", "area_percent_of_strongest": "<1", "kinetic_energy_and_motion": "O 100%"}, {"frequency_cm-1": 173, "symmetry": "E", "area_percent_of_strongest": 5, "kinetic_energy_and_motion": "Hf 57%, Ta 25%, O 17%"}, {"frequency_cm-1": 211, "symmetry": "B2", "area_percent_of_strongest": "<1", "kinetic_energy_and_motion": "Ta 50%, Hf 39%"}, {"frequency_cm-1": 220, "symmetry": "E", "area_percent_of_strongest": "<1", "kinetic_energy_and_motion": "O 69%, Ta 30%"}, {"frequency_cm-1": 229, "symmetry": "A1", "area_percent_of_strongest": "<1", "kinetic_energy_and_motion": "Hf 62%, Ta 29%"}, {"frequency_cm-1": 242, "symmetry": "E", "area_percent_of_strongest": "<1", "kinetic_energy_and_motion": "Sc 52%, O 30%"}, {"frequency_cm-1": 266, "symmetry": "E", "area_percent_of_strongest": 2, "kinetic_energy_and_motion": "O 74%, Sc 23%"}, {"frequency_cm-1": 277, "symmetry": "A1", "area_percent_of_strongest": "<1", "kinetic_energy_and_motion": "O 71%, Ta 28%"}, {"frequency_cm-1": 293, "symmetry": "E", "area_percent_of_strongest": "<1", "kinetic_energy_and_motion": "O 75%, Sc 16%"}, {"frequency_cm-1": 296, "symmetry": "E", "area_percent_of_strongest": "<1", "kinetic_energy_and_motion": "Sc 57%, O 23%"}, {"frequency_cm-1": 320, "symmetry": "B1", "area_percent_of_strongest": 2, "kinetic_energy_and_motion": "O 100%"}, {"frequency_cm-1": 329, "symmetry": "B2", "area_percent_of_strongest": "<1", "kinetic_energy_and_motion": "Sc 74%, O 17%"}, {"frequency_cm-1": 337, "symmetry": "A1", "area_percent_of_strongest": "<1", "kinetic_energy_and_motion": "Sc 90%"}, {"frequency_cm-1": 380, "symmetry": "B1", "area_percent_of_strongest": 5, "kinetic_energy_and_motion": "O 100%"}, {"frequency_cm-1": 406, "symmetry": "E", "area_percent_of_strongest": 6, "kinetic_energy_and_motion": "O 95%"}, {"frequency_cm-1": 414, "symmetry": "B2", "area_percent_of_strongest": "<1", "kinetic_energy_and_motion": "O 95%"}, {"frequency_cm-1": 421, "symmetry": "E", "area_percent_of_strongest": 6, "kinetic_energy_and_motion": "O 98%; stretches Hf–O"}, {"frequency_cm-1": 440, "symmetry": "E", "area_percent_of_strongest": 95, "kinetic_energy_and_motion": "O 99%"}, {"frequency_cm-1": 474, "symmetry": "E", "area_percent_of_strongest": 1, "kinetic_energy_and_motion": "O 94%; stretches Ta–O"}, {"frequency_cm-1": 500, "symmetry": "A1", "area_percent_of_strongest": 16, "kinetic_energy_and_motion": "O 100%"}, {"frequency_cm-1": 515, "symmetry": "E", "area_percent_of_strongest": 15, "kinetic_energy_and_motion": "O 99%; stretches Hf–O and Ta–O"}, {"frequency_cm-1": 529, "symmetry": "A1", "area_percent_of_strongest": 6, "kinetic_energy_and_motion": "O 100%"}, {"frequency_cm-1": 553, "symmetry": "E", "area_percent_of_strongest": 10, "kinetic_energy_and_motion": "O 100%; stretches Ta–O"}, {"frequency_cm-1": 563, "symmetry": "B2", "area_percent_of_strongest": 2, "kinetic_energy_and_motion": "O 96%"}, {"frequency_cm-1": 610, "symmetry": "B2", "area_percent_of_strongest": 3, "kinetic_energy_and_motion": "O 99%; stretches Hf–O and Ta–O"}, {"frequency_cm-1": 628, "symmetry": "A1", "area_percent_of_strongest": 100, "kinetic_energy_and_motion": "O 100%; stretches Ta–O and Hf–O"}, {"frequency_cm-1": 673, "symmetry": "B2", "area_percent_of_strongest": "<1", "kinetic_energy_and_motion": "O 91%; stretches Hf–O"}, {"frequency_cm-1": 696, "symmetry": "A1", "area_percent_of_strongest": 7, "kinetic_energy_and_motion": "O 100%"}, {"frequency_cm-1": 717, "symmetry": "B2", "area_percent_of_strongest": "<1", "kinetic_energy_and_motion": "O 88%; stretches Ta–O"}, {"frequency_cm-1": 808, "symmetry": "A1", "area_percent_of_strongest": 32, "kinetic_energy_and_motion": "O 100%; stretches Ta–O and Hf–O"}, {"frequency_cm-1": 836, "symmetry": "B2", "area_percent_of_strongest": "<1", "kinetic_energy_and_motion": "O 99%; stretches Ta–O and Hf–O"}], "optical_modes_by_where_symmetry_allows_them": {"Raman": "3B1 + 9B2", "Raman and infrared": "8A1 + 14E", "neither Raman nor infrared": "3A2"}, "mean_electronic_permittivity": 4.67}, "ground_state": {"method": "r²SCAN", "program": "dft", "energy_above_hull_meV_per_atom": 29, "magnetic_order": "none"}, "notes_on_the_results": {"notes": ["The line at 440 cm⁻¹ is 95% as strong as the strongest, so a small error could make them change places.", "In the vibration at 628 cm⁻¹, with the largest move of an atom taken as 0.1 Å, the first-order changes of length include −0.06 to +0.10 Å for Ta–O (1.99 to 2.00 Å long), −0.08 to +0.08 Å for Hf–O (2.08 to 2.10 Å long, and changing most at 2.08) and −0.04 to +0.04 Å for Sc–O (2.10 to 2.12 Å long).", "For the three strongest lines, the sites with at least 15% of the kinetic energy are: O3 (54%) and O2 (35%) in the A1 line at 628 cm⁻¹; O3 (60%) and O2 (26%) in the E line at 440 cm⁻¹; O2 (44%), O3 (36%) and O1 (21%) in the A1 line at 808 cm⁻¹. An element's sites are numbered in the structure's order."]}, "run_times": {"this_property": ["r²SCAN DFPT Γ-point phonons, permittivity and Born charges with their ground state (18 atoms, 75 k-points, further k-points of its own for the field's response): 29 s on 16 vCPUs (AMD EPYC).", "r²SCAN DFPT Raman tensors and χ⁽²⁾ with their ground state (18 atoms, 32 k-points, 108-point k-mesh for the density and further k-points of its own for the field's response): 3.9 min on 16 vCPUs (Intel Xeon).", "Together these used 70 vCPU-minutes."]}}